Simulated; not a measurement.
{"subject": "A step of wet etching: the Si–N bond of SiF₃–NHSiH₃, attacked in water by HF with H₃PO₄, with 3 further water molecules", "context": "The cluster is a free molecule that stands for one site of silicon nitride, with no lattice to hold it. The etchant is met in hot phosphoric acid with a fluoride. Clusters and etchants are crossed systematically, so this needn't be a workable etch, and one step's rate isn't a film's etch rate.", "cluster_smiles": "F[Si:1](F)(F)[NH:2][SiH3]", "etchant_smiles": "[FH:3].OP(O)(O)=O", "numbered_atoms": "1 is the centre, 2 leaves it, and 3 or an atom like it attacks. Protons on N, O, S and halogens are free to move, so the names are of the starting forms.", "total_charge": 0, "method": {"search": "A learned potential (OrbMol-v2), with a correction for the solvent that we fitted to DFT, searched at random for the complexes, intermediates and saddles, with protons passing directly or by way of the other molecules. It kept only paths on which the named etchant breaks the named bond, though a water may bind the centre too, and which leave the cluster's other bonds whole. So an attack by another of the molecules, on another bond or on a capping group may be faster. Most of that search ran on a quicker network that we taught to copy the potential, which then refined the lowest. All structures are closed shells, so no path by way of radicals, or of the solid's own electrons and holes, was searched.", "structures_and_vibrations": "B3LYP-D4 in PySCF, in a C-PCM continuum of water with SMD's radii (but at least 2 Å for metals), then converged the lowest candidates, followed each saddle downhill to both its ends by relaxations in short steps, and gave the vibrations, by differences of its forces. Its basis is def2-SVP on H to F, and def2-TZVP on heavier atoms without the main groups' f functions, with diffuse functions on N, chalcogens and halogens. Every structure, vibration and energy here is from DFT or beyond. ", "energies": "Final energies are single points by PySCF, in the def2-TZVPD basis with density fitting, in SMD's continuum of water at 25 °C, with SMD18's radii for Br and I and at least 2 Å for each metal. Elements past Kr have def2's scalar-relativistic core potentials, and there is no other relativity, no spin–orbit coupling and no counterpoise correction. The second continuum is C-PCM, with 1.2 times the van der Waals radii (1.32 Å for H, and at least 2.4 Å for metals) and no surface tensions. The values in a vacuum are on the same structures. There most ions with two or more negative charges don't bind their last electrons, which only the basis holds in. CCSD(T) is a composite estimate of its basis limit in a vacuum, with ωB97M-V's solvation energy added: Hartree–Fock in quadruple zeta, MP2's correlation extrapolated from triple and quadruple zeta (both by PySCF), and Psi4's DLPNO-CCSD(T) less its local MP2 in triple zeta, with its normal cut-offs, but for a tight one on pairs and looser ones on triples. The bases are jun-cc-pV(n+d)Z for H, B to F and Al to Cl, cc-pwCVnZ for the d block, and aug-cc-pwCVnZ less its highest diffuse shell for the heavier p block, with core potentials from Cu on. The d block's outer cores and the heavier p block's d shells are correlated, and other cores are frozen. On 14 small reactions of ours, the local approximation was 0.014 eV (0.6% of their mean size) from canonical CCSD(T) on average, and at most 0.04 eV (3%), and bound every complex a little too weakly.", "charges_and_bond_orders": "Charges, Wiberg's bond orders (both in intrinsic atomic orbitals) and frontier levels are ωB97M-V's in SMD. Atoms are numbered by their lines in that point's own structure, and angles are in degrees.", "free_energies": "A free energy adds to each method's energy the zero-point and thermal terms of a rigid rotor and harmonic oscillator, with Grimme's free-rotor entropy for soft modes, at 1 mol/L. Each state is the lowest arrangement that was found for it, with no symmetry number or entropy of conformers, so values are for one bond. Changes of conformer and of hydrogen bonds, the moves of protons away from an intermediate's centre or within the reactants' and products' complexes, and a metal's uptake of water are all taken to be fast.", "barriers_and_rates": "The barrier is the largest rise in free energy along the path, from the separate reactants, their complex, or any intermediate that is reached before that rise's top. B3LYP-D4, with estimated thermal terms, judges which minima off the path are so reached. But where such a minimum seemed deep enough to raise the barrier, and its way in lay within about 30 kJ/mol of that top, ωB97M-V at 25 °C settles it for all methods. Every method's barrier is along the path that is lowest by ωB97M-V, which needn't be its own lowest. Rates are Eyring's, with no tunnelling or recrossing. The continuum is that of pure water at 25 °C at every temperature, which is a rough stand-in for a hot or concentrated bath, and its own entropy is counted in the energy. Bringing molecules together costs a gas's entropy here, so a barrier from the separate reactants probably grows too fast with temperature, by roughly 15 kJ/mol in 100 K, and these rates give no reliable activation energy."}, "known_errors": "These calculations missed their check against measurements, in every method. On 31 measured rates of molecules in water, ωB97M-V's barriers are 13 kJ/mol (17%) off on average, which is over a hundredfold in rate. It orders 49 of 53 clearly different pairs of molecules' rates rightly, but its differences are about as far off as the measured ones are large. Against 19 etch rates of Si, Ge and their compounds, each taken as one site's barrier, it's 27 kJ/mol (30%) off, and orders only 16 of 21 clear pairs rightly, so it doesn't predict selectivities. Its 22 activation energies are 30 kJ/mol (51%) too low on average. No molecule tested an oxidation, fluoride's attack on Si, or any bond of Si or Ge but Si–O, and nothing tested HfO₂, ZrO₂, a low-k film or any III–V compound but AlN. For Si–N bonds, ωB97M-V's barriers are 38 kJ/mol (40%) too low on average against six etch rates of silicon nitride, and they wrongly make it faster than silica in dilute HF. In our own tests, three new searches in place of the one, with an earlier and less thorough way of following them up, moved 102 barriers by 4 kJ/mol (6%) on average, 13 of them by over 10, and by at most 26. Converging and vibrating the structures again in a triple-zeta basis on every atom moved 21 smaller cases' barriers by 1.2 kJ/mol (1.4%) on average, and by at most 4. The forces leave out the grid's response. Adding it, on a finer grid, moved 34 structures' free energies by 0.3 kJ/mol on average (0.4% of a typical barrier), and by at most 3.", "separate_reactants": {"about": "The zero of every level is the cluster alone at 1 mol/L, and the etchant together with its waters at 1 mol/L, each in the continuum. That leaves out the coming together of HF and H₃PO₄ from a dilute bath, whose free energy is +3 kJ/mol by ωB97M-V at 1 mol/L, from three waters round each.", "cluster": {"centre": "Si2", "centre's_charge": 2.09, "centre's_neighbours": [{"atoms": "Si2–N5", "group": "NH(Si), which leaves", "length_ang": 1.665, "bond_order": 0.86, "charge": -1.22, "hydrogen_bonds_accepted": 0}, {"atoms": "Si2–F1", "group": "F", "length_ang": 1.595, "bond_order": 0.65, "charge": -0.57, "hydrogen_bonds_accepted": 0, "angle_from_the_leaving_atom": 115}, {"atoms": "Si2–F3", "group": "F", "length_ang": 1.59, "bond_order": 0.65, "charge": -0.57, "hydrogen_bonds_accepted": 0, "angle_from_the_leaving_atom": 111}, {"atoms": "Si2–F4", "group": "F", "length_ang": 1.592, "bond_order": 0.65, "charge": -0.57, "hydrogen_bonds_accepted": 0, "angle_from_the_leaving_atom": 113}], "highest_filled_eV": -10.574, "lowest_empty_eV": 0.729, "imaginary_modes_counted_as_real_per_cm": ["52i"]}, "etchant_with_its_waters": {"molecules": "H₃PO₄ + HF + 3 H₂O", "highest_filled_eV": -11.449}}, "mechanism": "associative: the centre takes a new group, and the bond breaks afterwards", "lowest_path_found": [{"point": "the reactants' complex", "molecules": "Si₂H₄NF₃ + H₃PO₄ + HF + 3 H₂O", "free_energy_at_25_C_kJ_per_mol": {"ωB97M-V": 27.2, "PBE0-D3(BJ)": 25.4, "r²SCAN-D4": 22.7, "LC-ωPBE-D3(BJ)": 27.0, "ωB97M-V in C-PCM": 32.4}, "energy_without_thermal_terms_by_ωB97M-V_kJ_per_mol": -22.7, "centre": "Si2", "centre's_charge": 2.07, "centre's_neighbours": [{"atoms": "Si2–N5", "group": "NH(Si), which leaves", "length_ang": 1.665, "bond_order": 0.86, "charge": -1.22, "hydrogen_bonds_accepted": 0}, {"atoms": "Si2–F1", "group": "F", "length_ang": 1.598, "bond_order": 0.64, "charge": -0.57, "hydrogen_bonds_accepted": 0, "angle_from_the_leaving_atom": 112}, {"atoms": "Si2–F3", "group": "F", "length_ang": 1.595, "bond_order": 0.65, "charge": -0.57, "hydrogen_bonds_accepted": 0, "angle_from_the_leaving_atom": 116}, {"atoms": "Si2–F4", "group": "F", "length_ang": 1.589, "bond_order": 0.66, "charge": -0.57, "hydrogen_bonds_accepted": 0, "angle_from_the_leaving_atom": 112}], "imaginary_modes_counted_as_real_per_cm": ["4i"]}, {"point": "saddle 1", "what": "Between the two ends of its descents, Si2–F7 forms and H20 moves from F7 to O12.", "unstable_mode_per_cm": "89i", "that_mode_mostly_changes": ["F7–H20", "Si2–F7", "O12–H20"], "free_energy_at_25_C_kJ_per_mol": {"ωB97M-V": 34.3, "PBE0-D3(BJ)": 31.6, "r²SCAN-D4": 22.7, "LC-ωPBE-D3(BJ)": 31.3, "ωB97M-V in C-PCM": 48.4}, "energy_without_thermal_terms_by_ωB97M-V_kJ_per_mol": -14.3, "centre": "Si2", "centre's_charge": 2.05, "centre's_neighbours": [{"atoms": "Si2–N5", "group": "NH(Si), which leaves", "length_ang": 1.665, "bond_order": 0.86, "charge": -1.2, "hydrogen_bonds_accepted": 0}, {"atoms": "Si2–F1", "group": "F", "length_ang": 1.604, "bond_order": 0.63, "charge": -0.58, "hydrogen_bonds_accepted": 0, "angle_from_the_leaving_atom": 107}, {"atoms": "Si2–F3", "group": "F", "length_ang": 1.592, "bond_order": 0.65, "charge": -0.57, "hydrogen_bonds_accepted": 0, "angle_from_the_leaving_atom": 118}, {"atoms": "Si2–F4", "group": "F", "length_ang": 1.602, "bond_order": 0.63, "charge": -0.56, "hydrogen_bonds_accepted": 1, "angle_from_the_leaving_atom": 117}, {"atoms": "Si2–F7", "group": "F", "length_ang": 2.687, "bond_order": 0.08, "charge": -0.6, "hydrogen_bonds_accepted": 2, "angle_from_the_leaving_atom": 78}], "other_changing_bonds": [{"atoms": "F7–H20", "length_ang": 1.196, "bond_order": 0.35}, {"atoms": "O12–H20", "length_ang": 1.151, "bond_order": 0.47}]}, {"point": "intermediate 1", "what": "an adduct", "molecules": "Si₂H₄NF₄⁻ + H₃PO₄ + H₃O⁺ + 2 H₂O", "free_energy_at_25_C_kJ_per_mol": {"ωB97M-V": 4.8, "PBE0-D3(BJ)": 2.7, "r²SCAN-D4": -3.0, "LC-ωPBE-D3(BJ)": 3.8, "ωB97M-V in C-PCM": 14.1}, "energy_without_thermal_terms_by_ωB97M-V_kJ_per_mol": -65.5, "centre": "Si2", "centre's_charge": 2.01, "centre's_neighbours": [{"atoms": "Si2–N5", "group": "NH(Si), which leaves", "length_ang": 1.74, "bond_order": 0.72, "charge": -1.17, "hydrogen_bonds_accepted": 1}, {"atoms": "Si2–F1", "group": "F", "length_ang": 1.687, "bond_order": 0.51, "charge": -0.63, "hydrogen_bonds_accepted": 0, "angle_from_the_leaving_atom": 91}, {"atoms": "Si2–F3", "group": "F", "length_ang": 1.646, "bond_order": 0.58, "charge": -0.58, "hydrogen_bonds_accepted": 1, "angle_from_the_leaving_atom": 121}, {"atoms": "Si2–F4", "group": "F", "length_ang": 1.63, "bond_order": 0.61, "charge": -0.59, "hydrogen_bonds_accepted": 0, "angle_from_the_leaving_atom": 124}, {"atoms": "Si2–F7", "group": "F", "length_ang": 1.726, "bond_order": 0.48, "charge": -0.6, "hydrogen_bonds_accepted": 1, "angle_from_the_leaving_atom": 91}]}, {"point": "saddle 2", "what": "Between the two ends of its descents, H21 moves from O8 to N5.", "unstable_mode_per_cm": "916i", "that_mode_mostly_changes": ["N5–H21", "O8–H21"], "free_energy_at_25_C_kJ_per_mol": {"ωB97M-V": 9.1, "PBE0-D3(BJ)": 1.9, "r²SCAN-D4": -5.8, "LC-ωPBE-D3(BJ)": 4.6, "ωB97M-V in C-PCM": 18.7}, "energy_without_thermal_terms_by_ωB97M-V_kJ_per_mol": -52.4, "centre": "Si2", "centre's_charge": 2.04, "centre's_neighbours": [{"atoms": "Si2–N5", "group": "NH(Si), which leaves", "length_ang": 1.781, "bond_order": 0.63, "charge": -1.08, "hydrogen_bonds_accepted": 1}, {"atoms": "Si2–F1", "group": "F", "length_ang": 1.678, "bond_order": 0.53, "charge": -0.62, "hydrogen_bonds_accepted": 0, "angle_from_the_leaving_atom": 90}, {"atoms": "Si2–F3", "group": "F", "length_ang": 1.638, "bond_order": 0.59, "charge": -0.57, "hydrogen_bonds_accepted": 1, "angle_from_the_leaving_atom": 120}, {"atoms": "Si2–F4", "group": "F", "length_ang": 1.622, "bond_order": 0.62, "charge": -0.59, "hydrogen_bonds_accepted": 0, "angle_from_the_leaving_atom": 122}, {"atoms": "Si2–F7", "group": "F", "length_ang": 1.711, "bond_order": 0.49, "charge": -0.6, "hydrogen_bonds_accepted": 1, "angle_from_the_leaving_atom": 90}], "other_changing_bonds": [{"atoms": "N5–H21", "length_ang": 1.288, "bond_order": 0.42}, {"atoms": "O8–H21", "length_ang": 1.216, "bond_order": 0.41}], "other_imaginary_modes_counted_as_real_per_cm": ["13i"]}, {"point": "intermediate 2", "what": "an adduct", "molecules": "Si₂H₅NF₄ + H₃PO₄ + 3 H₂O", "free_energy_at_25_C_kJ_per_mol": {"ωB97M-V": -18.4, "PBE0-D3(BJ)": -14.0, "r²SCAN-D4": -22.4, "LC-ωPBE-D3(BJ)": -17.6, "ωB97M-V in C-PCM": -13.0}, "energy_without_thermal_terms_by_ωB97M-V_kJ_per_mol": -85.9, "centre": "Si2", "centre's_charge": 2.05, "centre's_neighbours": [{"atoms": "Si2–N5", "group": "NH₂(Si), which leaves", "length_ang": 1.919, "bond_order": 0.49, "charge": -0.96, "hydrogen_bonds_accepted": 0}, {"atoms": "Si2–F1", "group": "F", "length_ang": 1.676, "bond_order": 0.55, "charge": -0.59, "hydrogen_bonds_accepted": 1, "angle_from_the_leaving_atom": 176}, {"atoms": "Si2–F3", "group": "F", "length_ang": 1.623, "bond_order": 0.6, "charge": -0.58, "hydrogen_bonds_accepted": 0, "angle_from_the_leaving_atom": 89}, {"atoms": "Si2–F4", "group": "F", "length_ang": 1.617, "bond_order": 0.61, "charge": -0.59, "hydrogen_bonds_accepted": 0, "angle_from_the_leaving_atom": 90}, {"atoms": "Si2–F7", "group": "F", "length_ang": 1.621, "bond_order": 0.61, "charge": -0.59, "hydrogen_bonds_accepted": 0, "angle_from_the_leaving_atom": 88}]}, {"point": "saddle 3", "what": "Between the two ends of its descents, Si2–O15 forms.", "unstable_mode_per_cm": "79i", "that_mode_mostly_changes": ["Si2–O15"], "free_energy_at_25_C_kJ_per_mol": {"ωB97M-V": -13.9, "PBE0-D3(BJ)": -7.8, "r²SCAN-D4": -16.0, "LC-ωPBE-D3(BJ)": -14.3, "ωB97M-V in C-PCM": -6.1}, "energy_without_thermal_terms_by_ωB97M-V_kJ_per_mol": -80.0, "centre": "Si2", "centre's_charge": 2.05, "centre's_neighbours": [{"atoms": "Si2–N5", "group": "NH₂(Si), which leaves", "length_ang": 1.928, "bond_order": 0.47, "charge": -0.95, "hydrogen_bonds_accepted": 0}, {"atoms": "Si2–F1", "group": "F", "length_ang": 1.653, "bond_order": 0.58, "charge": -0.61, "hydrogen_bonds_accepted": 0, "angle_from_the_leaving_atom": 172}, {"atoms": "Si2–F3", "group": "F", "length_ang": 1.636, "bond_order": 0.58, "charge": -0.59, "hydrogen_bonds_accepted": 0, "angle_from_the_leaving_atom": 86}, {"atoms": "Si2–F4", "group": "F", "length_ang": 1.632, "bond_order": 0.6, "charge": -0.6, "hydrogen_bonds_accepted": 0, "angle_from_the_leaving_atom": 87}, {"atoms": "Si2–F7", "group": "F", "length_ang": 1.619, "bond_order": 0.6, "charge": -0.6, "hydrogen_bonds_accepted": 0, "angle_from_the_leaving_atom": 92}, {"atoms": "Si2–O15", "group": "OH₂", "length_ang": 3.067, "bond_order": 0.05, "charge": -0.76, "hydrogen_bonds_accepted": 1, "angle_from_the_leaving_atom": 85}], "other_imaginary_modes_counted_as_real_per_cm": ["9i"]}, {"point": "intermediate 3", "what": "an adduct", "molecules": "Si₂H₇NOF₄ + H₃PO₄ + 2 H₂O", "free_energy_at_25_C_kJ_per_mol": {"ωB97M-V": -47.7, "PBE0-D3(BJ)": -37.1, "r²SCAN-D4": -49.7, "LC-ωPBE-D3(BJ)": -45.9, "ωB97M-V in C-PCM": -42.7}, "energy_without_thermal_terms_by_ωB97M-V_kJ_per_mol": -131.9, "centre": "Si2", "centre's_charge": 1.97, "centre's_neighbours": [{"atoms": "Si2–N5", "group": "NH₂(Si), which leaves", "length_ang": 1.945, "bond_order": 0.45, "charge": -0.94, "hydrogen_bonds_accepted": 0}, {"atoms": "Si2–F1", "group": "F", "length_ang": 1.671, "bond_order": 0.53, "charge": -0.64, "hydrogen_bonds_accepted": 0, "angle_from_the_leaving_atom": 89}, {"atoms": "Si2–F3", "group": "F", "length_ang": 1.669, "bond_order": 0.55, "charge": -0.63, "hydrogen_bonds_accepted": 0, "angle_from_the_leaving_atom": 89}, {"atoms": "Si2–F4", "group": "F", "length_ang": 1.693, "bond_order": 0.52, "charge": -0.59, "hydrogen_bonds_accepted": 1, "angle_from_the_leaving_atom": 178}, {"atoms": "Si2–F7", "group": "F", "length_ang": 1.71, "bond_order": 0.48, "charge": -0.6, "hydrogen_bonds_accepted": 1, "angle_from_the_leaving_atom": 88}, {"atoms": "Si2–O13", "group": "OH₂", "length_ang": 1.842, "bond_order": 0.43, "charge": -0.71, "hydrogen_bonds_accepted": 0, "angle_from_the_leaving_atom": 88}]}, {"point": "held point 1", "what": "No lower saddle was found for this part, in which Si2–N5 breaks. In its place this is the structure relaxed with Si2–N5 held apart, from which DFT falls to the bonded side when it's let go.", "force_left_on_that_bond_eV_per_ang": 0.06, "free_energy_at_25_C_kJ_per_mol": {"ωB97M-V": -9.5, "PBE0-D3(BJ)": -2.8, "r²SCAN-D4": -15.0, "LC-ωPBE-D3(BJ)": -6.5, "ωB97M-V in C-PCM": 2.7}, "energy_without_thermal_terms_by_ωB97M-V_kJ_per_mol": -68.3, "centre": "Si2", "centre's_charge": 2.07, "centre's_neighbours": [{"atoms": "Si2–N5", "group": "NH₂(Si), which leaves", "length_ang": 3.418, "bond_order": 0, "charge": -1.03, "hydrogen_bonds_accepted": 0}, {"atoms": "Si2–F1", "group": "F", "length_ang": 1.685, "bond_order": 0.52, "charge": -0.61, "hydrogen_bonds_accepted": 1, "angle_from_the_leaving_atom": 90}, {"atoms": "Si2–F3", "group": "F", "length_ang": 1.628, "bond_order": 0.61, "charge": -0.59, "hydrogen_bonds_accepted": 0, "angle_from_the_leaving_atom": 66}, {"atoms": "Si2–F4", "group": "F", "length_ang": 1.659, "bond_order": 0.55, "charge": -0.62, "hydrogen_bonds_accepted": 0, "angle_from_the_leaving_atom": 82}, {"atoms": "Si2–F7", "group": "F", "length_ang": 1.618, "bond_order": 0.61, "charge": -0.59, "hydrogen_bonds_accepted": 0, "angle_from_the_leaving_atom": 176}, {"atoms": "Si2–O13", "group": "OH₂", "length_ang": 1.728, "bond_order": 0.56, "charge": -0.71, "hydrogen_bonds_accepted": 0, "angle_from_the_leaving_atom": 71}]}, {"point": "the products' complex", "molecules": "SiHOF₄⁻ + H₃PO₄ + SiH₆N⁺ + 2 H₂O", "free_energy_at_25_C_kJ_per_mol": {"ωB97M-V": -54.2, "PBE0-D3(BJ)": -46.7, "r²SCAN-D4": -56.1, "LC-ωPBE-D3(BJ)": -53.1, "ωB97M-V in C-PCM": -37.7}, "energy_without_thermal_terms_by_ωB97M-V_kJ_per_mol": -128.9, "centre": "Si2", "centre's_charge": 2.05, "centre's_neighbours": [{"atoms": "Si2–N5", "group": "NH₃(Si), which leaves", "length_ang": 3.801, "bond_order": 0, "charge": -0.77, "hydrogen_bonds_accepted": 0}, {"atoms": "Si2–F1", "group": "F", "length_ang": 1.625, "bond_order": 0.61, "charge": -0.59, "hydrogen_bonds_accepted": 0}, {"atoms": "Si2–F3", "group": "F", "length_ang": 1.68, "bond_order": 0.53, "charge": -0.63, "hydrogen_bonds_accepted": 0}, {"atoms": "Si2–F4", "group": "F", "length_ang": 1.697, "bond_order": 0.52, "charge": -0.63, "hydrogen_bonds_accepted": 1}, {"atoms": "Si2–F7", "group": "F", "length_ang": 1.648, "bond_order": 0.57, "charge": -0.59, "hydrogen_bonds_accepted": 1}, {"atoms": "Si2–O14", "group": "OH", "length_ang": 1.672, "bond_order": 0.68, "charge": -0.86, "hydrogen_bonds_accepted": 1}], "imaginary_modes_counted_as_real_per_cm": ["18i"]}], "barrier": {"at_25_C_kJ_per_mol": {"ωB97M-V": 54.6, "PBE0-D3(BJ)": 52.1, "r²SCAN-D4": 51.1, "LC-ωPBE-D3(BJ)": 58.9, "ωB97M-V in C-PCM": 56.7}, "range_over_the_methods_kJ_per_mol": 7.8, "that_range_as_percent_of_ωB97M-V's_barrier": 14, "by_ωB97M-V_it_runs": "from intermediate 6, a side well that is reached more easily than that top, to held point 1", "its_parts_by_ωB97M-V_kJ_per_mol": {"energy_in_a_vacuum": 78.1, "the_continuum": -1.3, "zero_point_energy": -13.4, "thermal_enthalpy": 4.6, "minus_T_times_entropy": -13.4}, "the_same_rise_by_the_structures'_B3LYP-D4_kJ_per_mol": 62.8}, "rates": [{"celsius": 25, "barrier_by_ωB97M-V_kJ_per_mol": 54.6, "log10_of_the_rate_per_second_with_1_mol_per_L_of_etchant_with_its_parts_together": {"ωB97M-V": 3.2, "PBE0-D3(BJ)": 3.7, "r²SCAN-D4": 3.8, "LC-ωPBE-D3(BJ)": 2.5, "ωB97M-V in C-PCM": 2.9}}, {"celsius": 80, "barrier_by_ωB97M-V_kJ_per_mol": 53.1, "log10_of_the_rate_per_second_with_1_mol_per_L_of_etchant_with_its_parts_together": {"ωB97M-V": 5.0, "PBE0-D3(BJ)": 5.4, "r²SCAN-D4": 5.5, "LC-ωPBE-D3(BJ)": 4.4, "ωB97M-V in C-PCM": 4.2}}, {"celsius": 160, "barrier_by_ωB97M-V_kJ_per_mol": 59.4, "log10_of_the_rate_per_second_with_1_mol_per_L_of_etchant_with_its_parts_together": {"ωB97M-V": 5.8, "PBE0-D3(BJ)": 6.1, "r²SCAN-D4": 7.2, "LC-ωPBE-D3(BJ)": 6.1, "ωB97M-V in C-PCM": 4.1}}], "another_path": {"mechanism": "associative: the centre takes a new group, and the bond breaks afterwards", "points": ["the reactants' complex", {"point": "held point 2", "what": "No lower saddle was found for this part, in which Si2–O11 forms. In its place this is the structure relaxed with Si2–O11 held apart, from which DFT falls to the bonded side when it's let go.", "force_left_on_that_bond_eV_per_ang": 0.1, "free_energy_at_25_C_kJ_per_mol": {"ωB97M-V": 36.1, "PBE0-D3(BJ)": 38.1, "r²SCAN-D4": 33.8, "LC-ωPBE-D3(BJ)": 37.6, "ωB97M-V in C-PCM": 42.3}, "energy_without_thermal_terms_by_ωB97M-V_kJ_per_mol": -18.8, "centre": "Si2", "centre's_charge": 2.07, "centre's_neighbours": [{"atoms": "Si2–N5", "group": "NH(Si), which leaves", "length_ang": 1.664, "bond_order": 0.86, "charge": -1.22, "hydrogen_bonds_accepted": 0}, {"atoms": "Si2–F1", "group": "F", "length_ang": 1.6, "bond_order": 0.64, "charge": -0.56, "hydrogen_bonds_accepted": 1, "angle_from_the_leaving_atom": 115}, {"atoms": "Si2–F3", "group": "F", "length_ang": 1.595, "bond_order": 0.65, "charge": -0.57, "hydrogen_bonds_accepted": 0, "angle_from_the_leaving_atom": 112}, {"atoms": "Si2–F4", "group": "F", "length_ang": 1.587, "bond_order": 0.66, "charge": -0.56, "hydrogen_bonds_accepted": 0, "angle_from_the_leaving_atom": 113}, {"atoms": "Si2–O11", "group": "O(P)", "length_ang": 3.367, "bond_order": 0, "charge": -1.02, "hydrogen_bonds_accepted": 1, "angle_from_the_leaving_atom": 75}]}, {"point": "intermediate 4", "what": "an adduct", "molecules": "Si₂H₇PNO₄F₃ + HF + 3 H₂O", "free_energy_at_25_C_kJ_per_mol": {"ωB97M-V": 11.8, "PBE0-D3(BJ)": 13.5, "r²SCAN-D4": 9.8, "LC-ωPBE-D3(BJ)": 10.0, "ωB97M-V in C-PCM": 18.8}, "energy_without_thermal_terms_by_ωB97M-V_kJ_per_mol": -48.1, "centre": "Si2", "centre's_charge": 1.97, "centre's_neighbours": [{"atoms": "Si2–N5", "group": "NH(Si), which leaves", "length_ang": 1.703, "bond_order": 0.81, "charge": -1.2, "hydrogen_bonds_accepted": 0}, {"atoms": "Si2–F1", "group": "F", "length_ang": 1.644, "bond_order": 0.58, "charge": -0.58, "hydrogen_bonds_accepted": 1, "angle_from_the_leaving_atom": 125}, {"atoms": "Si2–F3", "group": "F", "length_ang": 1.678, "bond_order": 0.54, "charge": -0.64, "hydrogen_bonds_accepted": 0, "angle_from_the_leaving_atom": 94}, {"atoms": "Si2–F4", "group": "F", "length_ang": 1.648, "bond_order": 0.57, "charge": -0.57, "hydrogen_bonds_accepted": 1, "angle_from_the_leaving_atom": 123}, {"atoms": "Si2–O11", "group": "O(P)", "length_ang": 1.831, "bond_order": 0.45, "charge": -0.96, "hydrogen_bonds_accepted": 0, "angle_from_the_leaving_atom": 89}]}, {"point": "saddle 4", "what": "Between the two ends of its descents, H16 moves from F7 to N5.", "unstable_mode_per_cm": "406i", "that_mode_mostly_changes": ["N5–H16", "F7–H16"], "free_energy_at_25_C_kJ_per_mol": {"ωB97M-V": 27.3, "PBE0-D3(BJ)": 22.2, "r²SCAN-D4": 14.5, "LC-ωPBE-D3(BJ)": 20.0, "ωB97M-V in C-PCM": 38.6}, "energy_without_thermal_terms_by_ωB97M-V_kJ_per_mol": -34.8, "centre": "Si2", "centre's_charge": 1.99, "centre's_neighbours": [{"atoms": "Si2–N5", "group": "NH(Si), which leaves", "length_ang": 1.777, "bond_order": 0.65, "charge": -1.09, "hydrogen_bonds_accepted": 1}, {"atoms": "Si2–F1", "group": "F", "length_ang": 1.7, "bond_order": 0.51, "charge": -0.61, "hydrogen_bonds_accepted": 1, "angle_from_the_leaving_atom": 91}, {"atoms": "Si2–F3", "group": "F", "length_ang": 1.626, "bond_order": 0.63, "charge": -0.58, "hydrogen_bonds_accepted": 0, "angle_from_the_leaving_atom": 124}, {"atoms": "Si2–F4", "group": "F", "length_ang": 1.709, "bond_order": 0.48, "charge": -0.6, "hydrogen_bonds_accepted": 1, "angle_from_the_leaving_atom": 89}, {"atoms": "Si2–O12", "group": "O(P)", "length_ang": 1.669, "bond_order": 0.63, "charge": -0.97, "hydrogen_bonds_accepted": 0, "angle_from_the_leaving_atom": 117}], "other_changing_bonds": [{"atoms": "N5–H16", "length_ang": 1.326, "bond_order": 0.39}, {"atoms": "F7–H16", "length_ang": 1.126, "bond_order": 0.42}], "other_imaginary_modes_counted_as_real_per_cm": ["11i"]}, {"point": "intermediate 5", "what": "an adduct", "molecules": "Si₂H₇PNO₄F₃ + HF + 3 H₂O", "free_energy_at_25_C_kJ_per_mol": {"ωB97M-V": -12.1, "PBE0-D3(BJ)": -13.1, "r²SCAN-D4": -16.8, "LC-ωPBE-D3(BJ)": -16.9, "ωB97M-V in C-PCM": -8.6}, "energy_without_thermal_terms_by_ωB97M-V_kJ_per_mol": -80.0, "centre": "Si2", "centre's_charge": 2.02, "centre's_neighbours": [{"atoms": "Si2–N5", "group": "NH₂(Si), which leaves", "length_ang": 1.92, "bond_order": 0.48, "charge": -0.95, "hydrogen_bonds_accepted": 0}, {"atoms": "Si2–F1", "group": "F", "length_ang": 1.621, "bond_order": 0.61, "charge": -0.59, "hydrogen_bonds_accepted": 0, "angle_from_the_leaving_atom": 89}, {"atoms": "Si2–F3", "group": "F", "length_ang": 1.621, "bond_order": 0.62, "charge": -0.59, "hydrogen_bonds_accepted": 0, "angle_from_the_leaving_atom": 88}, {"atoms": "Si2–F4", "group": "F", "length_ang": 1.675, "bond_order": 0.55, "charge": -0.59, "hydrogen_bonds_accepted": 1, "angle_from_the_leaving_atom": 179}, {"atoms": "Si2–O11", "group": "O(P)", "length_ang": 1.666, "bond_order": 0.63, "charge": -0.98, "hydrogen_bonds_accepted": 0, "angle_from_the_leaving_atom": 87}]}, {"point": "saddle 5", "what": "Between the two ends of its descents, Si2–F7 forms, H20 moves from O15 to O12 and H29 moves from F7 to O15.", "unstable_mode_per_cm": "57i", "that_mode_mostly_changes": ["Si2–F7"], "free_energy_at_25_C_kJ_per_mol": {"ωB97M-V": 5.9, "PBE0-D3(BJ)": 11.6, "r²SCAN-D4": 4.8, "LC-ωPBE-D3(BJ)": 4.5, "ωB97M-V in C-PCM": 18.4}, "energy_without_thermal_terms_by_ωB97M-V_kJ_per_mol": -71.1, "centre": "Si2", "centre's_charge": 2.0, "centre's_neighbours": [{"atoms": "Si2–N5", "group": "NH₂(Si), which leaves", "length_ang": 1.917, "bond_order": 0.48, "charge": -0.94, "hydrogen_bonds_accepted": 0}, {"atoms": "Si2–F1", "group": "F", "length_ang": 1.636, "bond_order": 0.6, "charge": -0.59, "hydrogen_bonds_accepted": 0, "angle_from_the_leaving_atom": 86}, {"atoms": "Si2–F3", "group": "F", "length_ang": 1.628, "bond_order": 0.58, "charge": -0.59, "hydrogen_bonds_accepted": 1, "angle_from_the_leaving_atom": 94}, {"atoms": "Si2–F4", "group": "F", "length_ang": 1.653, "bond_order": 0.58, "charge": -0.6, "hydrogen_bonds_accepted": 0, "angle_from_the_leaving_atom": 168}, {"atoms": "Si2–F7", "group": "FH", "length_ang": 2.811, "bond_order": 0.06, "charge": -0.56, "hydrogen_bonds_accepted": 0, "angle_from_the_leaving_atom": 73}, {"atoms": "Si2–O11", "group": "O(P)", "length_ang": 1.69, "bond_order": 0.6, "charge": -0.97, "hydrogen_bonds_accepted": 0, "angle_from_the_leaving_atom": 85}], "other_changing_bonds": [{"atoms": "F7–H29", "length_ang": 1.005, "bond_order": 0.57}, {"atoms": "O15–H29", "length_ang": 1.436, "bond_order": 0.24}]}, {"point": "intermediate 6", "what": "an adduct", "molecules": "Si₂H₈PNO₄F₄ + 3 H₂O", "free_energy_at_25_C_kJ_per_mol": {"ωB97M-V": -64.1, "PBE0-D3(BJ)": -54.9, "r²SCAN-D4": -66.1, "LC-ωPBE-D3(BJ)": -65.4, "ωB97M-V in C-PCM": -54.0}, "energy_without_thermal_terms_by_ωB97M-V_kJ_per_mol": -145.0, "centre": "Si2", "centre's_charge": 1.97, "centre's_neighbours": [{"atoms": "Si2–N5", "group": "NH₂(Si), which leaves", "length_ang": 1.947, "bond_order": 0.44, "charge": -0.94, "hydrogen_bonds_accepted": 0}, {"atoms": "Si2–F1", "group": "F", "length_ang": 1.678, "bond_order": 0.53, "charge": -0.64, "hydrogen_bonds_accepted": 0, "angle_from_the_leaving_atom": 88}, {"atoms": "Si2–F3", "group": "F", "length_ang": 1.708, "bond_order": 0.49, "charge": -0.61, "hydrogen_bonds_accepted": 1, "angle_from_the_leaving_atom": 87}, {"atoms": "Si2–F4", "group": "F", "length_ang": 1.668, "bond_order": 0.55, "charge": -0.63, "hydrogen_bonds_accepted": 0, "angle_from_the_leaving_atom": 178}, {"atoms": "Si2–F7", "group": "F", "length_ang": 1.705, "bond_order": 0.49, "charge": -0.61, "hydrogen_bonds_accepted": 1, "angle_from_the_leaving_atom": 88}, {"atoms": "Si2–O11", "group": "O(P)", "length_ang": 1.809, "bond_order": 0.46, "charge": -0.96, "hydrogen_bonds_accepted": 0, "angle_from_the_leaving_atom": 87}]}, {"point": "saddle 6", "what": "Between the two ends of its descents, Si2–O11 breaks and H26 moves from O14 to O11.", "unstable_mode_per_cm": "27i", "that_mode_mostly_changes": ["Si2–O11"], "free_energy_at_25_C_kJ_per_mol": {"ωB97M-V": -12.8, "PBE0-D3(BJ)": -7.4, "r²SCAN-D4": -16.6, "LC-ωPBE-D3(BJ)": -11.0, "ωB97M-V in C-PCM": -7.7}, "energy_without_thermal_terms_by_ωB97M-V_kJ_per_mol": -83.7, "centre": "Si2", "centre's_charge": 2.05, "centre's_neighbours": [{"atoms": "Si2–N5", "group": "NH₂(Si), which leaves", "length_ang": 1.916, "bond_order": 0.49, "charge": -0.96, "hydrogen_bonds_accepted": 0}, {"atoms": "Si2–F1", "group": "F", "length_ang": 1.625, "bond_order": 0.61, "charge": -0.59, "hydrogen_bonds_accepted": 0, "angle_from_the_leaving_atom": 87}, {"atoms": "Si2–F3", "group": "F", "length_ang": 1.616, "bond_order": 0.61, "charge": -0.59, "hydrogen_bonds_accepted": 0, "angle_from_the_leaving_atom": 92}, {"atoms": "Si2–F4", "group": "F", "length_ang": 1.628, "bond_order": 0.59, "charge": -0.58, "hydrogen_bonds_accepted": 0, "angle_from_the_leaving_atom": 88}, {"atoms": "Si2–F7", "group": "F", "length_ang": 1.675, "bond_order": 0.55, "charge": -0.59, "hydrogen_bonds_accepted": 1, "angle_from_the_leaving_atom": 174}, {"atoms": "Si2–O11", "group": "OH(P)", "length_ang": 3.171, "bond_order": 0, "charge": -0.88, "hydrogen_bonds_accepted": 0, "angle_from_the_leaving_atom": 78}], "other_changing_bonds": [{"atoms": "O11–H26", "length_ang": 1.027, "bond_order": 0.64}, {"atoms": "O14–H26", "length_ang": 1.529, "bond_order": 0.19}]}, "intermediate 2", "saddle 3", "intermediate 3", "held point 1", "the products' complex"], "barrier_at_25_C_kJ_per_mol": {"ωB97M-V": 54.6, "PBE0-D3(BJ)": 52.1, "r²SCAN-D4": 51.1, "LC-ωPBE-D3(BJ)": 58.9, "ωB97M-V in C-PCM": 56.7}}, "net_reaction": {"about": "That bond's reaction with the neutral reagent, between separate molecules in the continuum with no explicit water, each at 1 mol/L but for water, which is pure. Against eight measured equilibria, ωB97M-V's net reactions are 28 kJ/mol (109%) too favourable for the four in which HF replaces a borate's OH, and 6 (47%) off on average for the rest. Against the NBS tables (Wagman et al., J. Phys. Chem. Ref. Data 11, Suppl. 2, 1982), ωB97M-V in SMD hydrates a lone HF 14 kJ/mol (43%) too weakly, and a water 4 kJ/mol (16%) too strongly, which by itself makes the side with HF too high.", "smiles": "F + F[Si](F)(F)N[SiH3] >> F[Si](F)(F)F + N[SiH3]", "free_energy_at_25_C_kJ_per_mol": {"ωB97M-V": -42.2, "PBE0-D3(BJ)": -39.2, "r²SCAN-D4": -49.1, "LC-ωPBE-D3(BJ)": -36.0, "CCSD(T)": -45.0, "ωB97M-V in C-PCM": -45.2}, "energy_without_thermal_terms_by_ωB97M-V_kJ_per_mol": -36.1}, "other_saddles_or_held_points": {"about": "These are the structures' own B3LYP-D4 energies, with no thermal terms, above the reactants' complex. None is on the paths above.", "list": [{"between": ["intermediate 3", "an adduct"], "is_a_saddle": true, "energy_kJ_per_mol": -67.5, "changing_bonds_ang": ["O–H 1.20", "O–H 1.21"]}, {"between": ["an adduct", "an adduct"], "is_a_saddle": true, "energy_kJ_per_mol": -61.7, "changing_bonds_ang": ["F–H 1.05", "O–H 1.33", "O–H 1.16", "O–H 1.26"]}, {"between": ["intermediate 5", "an adduct"], "is_a_saddle": true, "energy_kJ_per_mol": -46.1, "changing_bonds_ang": ["Si–O 2.91"]}, {"between": ["an adduct", "an adduct"], "is_a_saddle": true, "energy_kJ_per_mol": -29.9, "changing_bonds_ang": ["Si–O 2.79"]}, {"between": ["intermediate 3", "an adduct"], "is_a_saddle": true, "energy_kJ_per_mol": -6.0, "changing_bonds_ang": ["Si–F 2.99", "F–H 1.03", "O–H 1.36"]}, {"between": ["an adduct", "an adduct"], "is_a_saddle": true, "energy_kJ_per_mol": -3.4, "changing_bonds_ang": ["N–H 1.34", "O–H 1.18"]}, {"between": ["the reactants' complex", "an adduct"], "is_a_saddle": true, "energy_kJ_per_mol": 5.7, "changing_bonds_ang": ["Si–O 2.30"]}]}, "starts_in_the_search": 8449, "doubts": ["Some of these results are doubtful; see the notes after them."], "series": ["Si–NHSiH₃, with NH₂ or F on the centre, in which what changes is the number of F groups on the centre", "Si–NHSiH₃, with OH or F on the centre, in which what changes is the number of F groups on the centre", "SiF–NHSiH₃, with F or NHSiH₃ on the centre, in which what changes is the number of NHSiH₃ groups on the centre", "SiF₃ bound to N, in which what changes is the group that leaves", "SiF₃ bound to SiH₃ through a bridge, in which what changes is the bridge", "SiF₃–NHSiH₃ with each etchant"], "structures_ang": {"the separate cluster": ["F -2.493 -0.786 0.443", "Si -0.960 -1.150 0.191", "F -0.866 -1.523 -1.352", "F -0.737 -2.488 1.025", "N 0.131 0.044 0.590", "Si 0.981 1.204 -0.412", "H 0.312 0.137 1.595", "H 0.671 2.580 0.040", "H 0.517 0.998 -1.800", "H 2.444 0.985 -0.320"], "the reactants' complex": ["F 3.805 1.196 -2.075", "Si 2.307 0.996 -1.554", "F 1.814 2.497 -1.335", "F 1.492 0.404 -2.783", "N 2.227 0.008 -0.217", "Si 3.050 0.146 1.317", "F 0.440 -2.329 -0.791", "O -0.804 1.030 -0.823", "P -1.793 0.206 -1.702", "O -1.443 -1.246 -1.804", "O -1.708 0.825 -3.147", "O -3.252 0.459 -1.219", "O -3.579 0.395 1.303", "O -0.063 -2.060 1.914", "O -0.865 0.478 1.683", "H 1.568 -0.776 -0.306", "H 2.118 0.528 2.404", "H 4.075 1.203 1.150", "H 3.686 -1.146 1.666", "H 0.186 -2.280 0.994", "H -0.784 0.821 0.182", "H -0.360 -1.858 -1.231", "H -1.957 1.763 -3.225", "H -3.421 0.404 -0.198", "H -3.936 -0.449 1.621", "H 0.715 -2.274 2.451", "H -0.507 -0.440 1.846", "H -0.373 1.077 2.266", "H -2.641 0.422 1.614"], "saddle 1": ["F -0.876 -0.443 3.779", "Si -0.037 -0.813 2.464", "F 0.281 -2.361 2.652", "F 1.337 -0.023 2.702", "N -0.959 -0.361 1.152", "Si -2.393 0.625 1.014", "F 1.534 -1.494 0.393", "O 1.515 1.526 -3.108", "P 1.034 1.257 -1.618", "O 1.046 2.682 -0.961", "O -0.346 0.677 -1.695", "O 2.075 0.379 -0.912", "O 1.117 2.800 1.630", "O -1.105 -1.574 -2.432", "O 0.026 -3.180 -0.898", "H -0.526 -0.539 0.243", "H -3.183 0.140 -0.139", "H -3.174 0.486 2.264", "H -2.067 2.058 0.810", "H 1.795 -0.542 -0.282", "H 2.416 1.885 -3.197", "H 1.061 2.703 0.056", "H -0.754 -0.621 -2.158", "H 1.382 1.950 2.020", "H 0.231 2.972 1.989", "H -0.641 -2.287 -1.793", "H -0.822 -1.754 -3.346", "H 0.637 -2.599 -0.369", "H -0.605 -3.548 -0.260"], "intermediate 1": ["F -1.896 2.808 0.801", "Si -0.973 2.175 -0.462", "F 0.376 2.274 0.477", "F -1.278 3.495 -1.369", "N -1.941 0.730 -0.486", "Si -3.624 0.677 0.028", "F 0.021 1.580 -1.742", "O -0.841 -0.831 1.472", "P 0.123 -2.002 1.077", "O -0.304 -3.259 1.932", "O 1.512 -1.707 1.719", "O 0.127 -2.267 -0.391", "O 2.523 0.610 1.137", "O 3.540 -0.275 -1.252", "O 1.199 -0.719 -2.097", "H -1.754 0.121 -1.286", "H -3.716 0.644 1.504", "H -4.184 -0.580 -0.524", "H -4.410 1.824 -0.487", "H 0.758 -1.354 -1.416", "H -1.218 -0.271 0.713", "H -1.113 -3.707 1.627", "H 1.911 -0.793 1.516", "H 1.806 1.242 0.926", "H 3.051 1.024 1.838", "H 4.051 -1.089 -1.117", "H 3.332 0.064 -0.348", "H 2.184 -0.572 -1.787", "H 0.739 0.159 -2.002"], "saddle 2": ["F -1.700 2.716 0.827", "Si -0.959 2.094 -0.544", "F 0.501 2.195 0.191", "F -1.452 3.362 -1.427", "N -1.937 0.613 -0.400", "Si -3.640 0.706 0.162", "F -0.178 1.457 -1.927", "O -0.826 -0.785 1.354", "P 0.089 -1.968 1.029", "O -0.393 -3.255 1.832", "O 1.478 -1.756 1.733", "O 0.193 -2.269 -0.440", "O 2.545 0.596 1.263", "O 3.565 -0.145 -1.170", "O 1.280 -0.739 -2.099", "H -1.868 0.039 -1.248", "H -3.650 0.755 1.635", "H -4.285 -0.535 -0.322", "H -4.304 1.892 -0.419", "H 0.823 -1.375 -1.405", "H -1.345 -0.124 0.475", "H -1.199 -3.670 1.478", "H 1.889 -0.846 1.590", "H 1.847 1.232 1.014", "H 3.045 1.012 1.983", "H 4.140 -0.923 -1.082", "H 3.348 0.133 -0.247", "H 2.231 -0.517 -1.744", "H 0.762 0.106 -2.091"], "intermediate 2": ["F 0.263 2.829 -0.559", "Si -0.833 1.661 -1.052", "F -1.564 1.709 0.396", "F -1.475 2.621 -2.184", "N -2.026 0.245 -1.553", "Si -3.723 0.245 -0.912", "F 0.391 0.702 -1.512", "O -0.882 -2.203 -0.750", "P -0.048 -2.181 0.478", "O -0.495 -3.403 1.392", "O -0.260 -0.854 1.270", "O 1.486 -2.408 0.288", "O 2.580 1.805 0.632", "O 1.587 0.237 2.635", "O 3.081 -0.616 -0.570", "H -2.042 0.201 -2.581", "H -4.505 -0.656 -1.785", "H -4.233 1.627 -0.980", "H -3.661 -0.266 0.468", "H 3.005 -0.509 -1.530", "H -1.585 -0.666 -1.271", "H -0.004 -3.498 2.227", "H 0.510 -0.473 1.839", "H 1.847 2.301 0.215", "H 3.293 2.447 0.771", "H 2.281 -0.382 2.912", "H 2.018 0.843 1.983", "H 2.075 -1.643 -0.074", "H 2.919 0.284 -0.193"], "saddle 3": ["F 1.492 0.138 3.991", "Si 0.852 -0.609 2.663", "F 2.163 -0.193 1.777", "F -0.635 -0.048 3.030", "N 0.082 -1.232 1.009", "Si 1.172 -2.064 -0.184", "F 1.019 -2.121 3.216", "O -1.165 1.018 -0.299", "P -1.006 1.080 -1.781", "O -0.970 -0.322 -2.466", "O -2.220 1.799 -2.510", "O 0.269 1.825 -2.267", "O -2.607 -2.114 -1.588", "O 2.213 2.028 -0.647", "O 0.544 2.197 1.462", "H -0.708 -1.846 1.248", "H 2.128 -2.889 0.578", "H 1.841 -1.012 -0.968", "H 0.310 -2.910 -1.034", "H -3.526 -1.801 -1.568", "H 1.077 1.867 -1.614", "H -1.635 -1.012 -2.115", "H -2.416 2.698 -2.190", "H -2.401 -2.342 -0.666", "H -0.373 -0.420 0.536", "H 1.730 2.138 0.215", "H 2.697 1.192 -0.564", "H 0.269 3.035 1.861", "H -0.197 1.921 0.875"], "intermediate 3": ["F -0.537 1.756 2.055", "Si -1.257 0.950 0.780", "F -2.808 1.245 1.321", "F -1.190 -0.540 1.582", "N -1.327 2.634 -0.192", "Si 0.136 3.246 -1.072", "F -1.829 0.190 -0.640", "O -1.332 -2.295 -1.410", "P 0.228 -2.456 -1.591", "O 0.901 -1.131 -1.693", "O 0.414 -3.406 -2.834", "O 0.769 -3.390 -0.468", "O 0.438 0.692 0.108", "O 2.379 0.110 1.708", "O 0.891 -2.242 1.844", "H -2.112 2.572 -0.853", "H -0.249 4.570 -1.611", "H 1.234 3.392 -0.101", "H 0.433 2.314 -2.173", "H 2.041 -0.788 1.928", "H -1.608 -1.389 -1.118", "H -1.628 3.346 0.486", "H 0.095 -3.051 -3.683", "H 1.195 0.566 0.776", "H 0.583 0.007 -0.620", "H 0.082 -1.682 1.855", "H 2.403 0.589 2.551", "H 0.817 -2.841 2.604", "H 0.835 -2.969 0.461"], "held point 1": ["F -2.279 0.768 -1.446", "Si -1.450 2.038 -0.712", "F -2.483 1.961 0.544", "F -0.476 3.092 0.120", "N -0.441 -0.085 1.769", "Si 0.163 0.904 3.039", "F -1.940 3.125 -1.805", "O -0.040 -2.627 -0.321", "P 0.925 -2.049 -1.391", "O 0.297 -1.014 -2.269", "O 1.399 -3.341 -2.164", "O 2.219 -1.542 -0.664", "O -0.008 1.235 -1.225", "O -2.448 -1.826 -0.451", "O 2.342 1.091 -0.161", "H -1.424 -0.348 1.769", "H 0.382 0.222 4.349", "H 1.483 1.452 2.624", "H -0.793 2.013 3.268", "H -2.854 -1.790 0.430", "H -1.023 -2.301 -0.367", "H 0.123 -0.855 1.415", "H 2.105 -3.200 -2.821", "H 0.888 1.366 -0.774", "H 0.023 0.306 -1.700", "H 2.417 1.326 0.781", "H -2.451 -0.903 -0.777", "H 3.075 1.546 -0.608", "H 2.269 -0.564 -0.451"], "the products' complex": ["F -0.781 -3.878 0.719", "Si -0.460 -2.286 0.675", "F -1.458 -2.071 -0.659", "F 0.514 -2.410 2.059", "N -2.698 0.694 -0.073", "Si -3.181 0.245 -1.794", "F -1.477 -1.323 1.544", "O 0.022 1.621 0.184", "P 0.893 1.760 -1.127", "O 0.914 0.344 -1.816", "O 2.366 2.102 -0.684", "O 0.358 2.795 -2.031", "O 3.587 0.299 0.823", "O 0.832 -1.715 -0.218", "O 1.189 0.506 2.207", "H -3.393 1.301 0.383", "H -4.085 -0.910 -1.672", "H -1.938 -0.031 -2.525", "H -3.872 1.447 -2.298", "H -1.780 1.186 -0.018", "H 0.863 -0.461 -1.209", "H -2.580 -0.134 0.535", "H 2.853 1.409 -0.144", "H 4.425 0.595 1.214", "H 3.791 -0.539 0.375", "H 0.882 -0.386 2.447", "H 1.671 -1.676 0.268", "H 2.094 0.366 1.845", "H 0.447 1.150 0.990"], "held point 2": ["F -1.360 -1.039 -1.747", "Si -0.181 -0.348 -2.579", "F -0.686 -0.482 -4.086", "F -0.223 1.198 -2.221", "N 1.328 -1.014 -2.367", "Si 2.750 -0.475 -1.495", "F 0.161 2.625 3.249", "O 0.039 -0.093 3.131", "P -0.236 -0.544 1.639", "O 0.073 -2.067 1.741", "O 0.568 0.229 0.652", "O -1.780 -0.443 1.368", "O 0.073 2.815 0.834", "O -0.637 -3.512 -0.274", "O -2.502 1.792 0.254", "H 0.372 1.887 0.610", "H 3.915 -0.723 -2.382", "H 2.625 0.971 -1.231", "H 2.960 -1.233 -0.243", "H 0.142 2.792 2.244", "H 1.455 -1.914 -2.842", "H 0.096 0.887 3.252", "H -1.277 -4.199 -0.026", "H 0.687 3.433 0.408", "H -1.719 2.369 0.379", "H -1.119 -2.926 -0.881", "H -0.215 -2.641 0.947", "H -3.223 2.230 0.734", "H -2.087 0.426 0.933"], "intermediate 4": ["F -1.163 -1.297 -1.624", "Si 0.056 -0.213 -1.830", "F -0.225 -0.199 -3.484", "F -0.469 1.344 -1.714", "N 1.704 -0.614 -1.986", "Si 2.935 -0.759 -0.770", "F 1.116 2.454 2.121", "O 0.462 -0.050 2.475", "P -0.305 -0.711 1.288", "O -0.072 -2.218 1.518", "O 0.279 -0.182 -0.012", "O -1.827 -0.462 1.382", "O -0.390 3.116 0.349", "O -0.966 -3.789 -0.260", "O -2.754 1.868 1.126", "H -0.283 2.545 -0.443", "H 4.197 -1.055 -1.496", "H 3.129 0.489 0.009", "H 2.680 -1.863 0.186", "H 0.509 2.766 1.364", "H 2.028 -0.726 -2.947", "H 0.723 0.906 2.361", "H -1.802 -4.218 -0.016", "H -0.303 4.036 0.047", "H -3.394 1.919 0.398", "H -1.196 -3.162 -0.970", "H -0.460 -2.881 0.822", "H -2.007 2.451 0.860", "H -2.200 0.505 1.248"], "saddle 4": ["F 0.486 0.351 -2.564", "Si -0.466 -0.169 -1.256", "F -1.809 0.138 -2.120", "F -1.456 -0.706 0.030", "N 0.359 -1.742 -1.247", "Si -0.518 -3.248 -0.832", "F 2.147 -1.571 0.423", "O -1.493 2.312 1.109", "P 0.029 2.226 0.677", "O 0.233 3.524 -0.146", "O 0.949 2.084 1.839", "O 0.190 1.039 -0.310", "O 0.819 3.133 -2.595", "O -1.053 -1.073 2.712", "O 1.383 -0.352 2.528", "H 1.326 -1.639 -0.346", "H 0.293 -4.350 -1.397", "H -0.595 -3.367 0.636", "H -1.867 -3.247 -1.437", "H 0.905 -1.866 -2.107", "H -1.751 1.681 1.805", "H 0.456 3.401 -1.150", "H 0.181 3.529 -3.210", "H 0.736 2.165 -2.723", "H 1.723 -0.835 1.708", "H -1.335 -0.934 1.784", "H -1.572 -0.445 3.240", "H 0.409 -0.674 2.669", "H 1.290 0.635 2.278"], "intermediate 5": ["F 0.754 -1.568 -2.583", "Si -0.084 -0.595 -1.593", "F -1.016 0.560 -2.245", "F -1.375 -1.661 -1.576", "N 1.382 0.644 -1.639", "Si 2.935 0.150 -0.833", "F 1.107 2.006 2.504", "O 0.294 -0.272 2.512", "P -0.507 -0.949 1.448", "O -0.546 -2.474 1.726", "O 0.173 -0.696 0.050", "O -1.982 -0.472 1.324", "O 0.240 2.716 0.005", "O -1.712 -3.922 -0.027", "O -2.315 1.898 0.492", "H 1.039 1.508 -1.165", "H 4.027 0.802 -1.584", "H 2.871 0.637 0.555", "H 3.045 -1.318 -0.901", "H 0.640 2.586 0.892", "H 1.558 0.920 -2.614", "H 0.766 1.054 2.501", "H -2.641 -4.110 0.182", "H 0.368 3.653 -0.207", "H -1.415 2.265 0.294", "H -1.736 -3.277 -0.761", "H -1.045 -3.074 1.055", "H -2.691 2.479 1.171", "H -2.134 0.510 1.016"], "saddle 5": ["F 1.697 2.885 0.281", "Si 0.641 1.711 0.710", "F -0.514 2.466 1.572", "F 1.625 1.283 1.967", "N -0.226 2.042 -0.968", "Si -1.756 1.125 -1.348", "F 2.344 0.705 -1.287", "O -0.862 -2.150 0.489", "P 0.161 -1.259 1.274", "O -0.465 -1.044 2.684", "O 0.122 0.116 0.503", "O 1.528 -1.838 1.357", "O 0.042 -2.765 -1.867", "O -2.418 0.625 2.847", "O 2.537 -1.720 -1.109", "H -0.381 3.055 -1.060", "H -2.469 1.953 -2.344", "H -1.367 -0.170 -1.928", "H -2.543 1.005 -0.111", "H 2.318 -1.876 -0.148", "H -0.368 -2.193 -2.534", "H -1.274 -0.419 2.743", "H 0.476 1.827 -1.691", "H 0.969 -2.445 -1.789", "H -0.556 -2.411 -0.449", "H -3.115 0.417 2.203", "H -2.018 1.449 2.517", "H 3.423 -2.082 -1.270", "H 2.450 -0.293 -1.243"], "intermediate 6": ["F 1.509 3.122 0.308", "Si 0.760 1.625 0.426", "F -0.454 2.283 1.430", "F 1.679 1.155 1.737", "N -0.354 2.124 -1.091", "Si -1.682 1.025 -1.651", "F 1.863 0.955 -0.688", "O -0.991 -2.282 0.202", "P -0.161 -1.316 1.092", "O -0.814 -1.311 2.482", "O -0.139 0.055 0.433", "O 1.276 -1.890 1.287", "O 0.225 -2.831 -1.981", "O -1.703 0.861 3.321", "O 2.531 -1.640 -0.973", "H -0.754 3.045 -0.873", "H -2.364 1.761 -2.742", "H -1.076 -0.206 -2.183", "H -2.619 0.804 -0.537", "H 1.853 -1.878 0.451", "H -0.132 -2.302 -2.712", "H -1.218 -0.404 2.848", "H 0.279 2.307 -1.880", "H 1.112 -2.447 -1.793", "H -0.554 -2.520 -0.704", "H -2.667 0.922 3.220", "H -1.325 1.494 2.667", "H 3.470 -1.850 -1.087", "H 2.449 -0.661 -1.008"], "saddle 6": ["F 0.112 -0.042 1.757", "Si 1.653 -0.196 1.264", "F 2.717 -0.088 2.476", "F 2.389 -0.346 -0.180", "N 1.664 1.702 1.002", "Si 3.006 2.456 0.043", "F 1.512 -1.862 1.364", "O -0.757 2.384 -0.280", "P -1.328 1.282 -1.098", "O -2.676 0.669 -0.619", "O -0.264 0.146 -1.238", "O -1.764 1.765 -2.552", "O -0.898 -3.051 0.645", "O -0.924 -2.215 -1.951", "O -2.783 -1.132 1.172", "H 1.608 2.143 1.929", "H 2.708 2.221 -1.380", "H 4.275 1.836 0.468", "H 2.988 3.899 0.362", "H -1.824 -2.266 -2.310", "H -0.968 -2.647 -1.062", "H -2.135 -1.863 1.019", "H -1.122 2.353 -2.985", "H -1.018 -3.966 0.941", "H -0.027 -2.766 0.985", "H -0.569 -0.776 -1.576", "H 0.757 1.970 0.545", "H -2.672 -0.063 0.112", "H -3.658 -1.549 1.146"]}, "notes_on_the_results": {"doubts": ["For saddle 6: the surface is so flat that the vibrations don't confirm it as a saddle.", "By ωB97M-V, the way into intermediate 6 is within 4 kJ/mol of the highest top still to be crossed, so it's uncertain whether that minimum is reached. Without it the barrier is 38 kJ/mol.", "The highest point of the climb is held point 1, and no saddle, so the barrier is only a rough one."]}, "run_times": ["search by a learned potential (OrbMol-v2) plus a model of solvation (29 atoms): 976 s on 32 vCPUs (AMD EPYC).", "convergence of saddles, with the descents to their ends, by B3LYP-D4 in C-PCM water, in PySCF, 18 runs (29 atoms): 285 to 1,315 s each on 16 vCPUs (AMD EPYC, Intel Xeon).", "relaxation of the lowest candidates by B3LYP-D4 in C-PCM water, in PySCF, 8 runs (29 atoms): 394 to 737 s each on 16 vCPUs (AMD EPYC, Intel Xeon).", "vibrations by B3LYP-D4 in C-PCM water, in PySCF, 17 runs (29 atoms): 665 to 1,120 s each on 32 vCPUs (AMD EPYC, Intel Xeon).", "search by a learned potential (OrbMol-v2) plus a model of solvation, 4 runs (2 to 10 atoms): 11 to 213 s each on 4 vCPUs (AMD EPYC, Intel Xeon).", "relaxation of the lowest candidates by B3LYP-D4 in C-PCM water, in PySCF, 4 runs (2 to 10 atoms): 12 to 163 s each on 4 vCPUs (AMD EPYC, Intel Xeon).", "vibrations by B3LYP-D4 in C-PCM water, in PySCF, 4 runs (2 to 10 atoms): 7 to 110 s each on 4 vCPUs (AMD EPYC).", "search by a learned potential (OrbMol-v2) plus a model of solvation (19 atoms): 689 s on 16 vCPUs (Intel Xeon).", "relaxation of the lowest candidates by B3LYP-D4 in C-PCM water, in PySCF (19 atoms): 320 s on 8 vCPUs (AMD EPYC).", "vibrations by B3LYP-D4 in C-PCM water, in PySCF (19 atoms): 299 s on 16 vCPUs (AMD EPYC).", "def2-TZVPD single points in PySCF, in four functionals in SMD water, and in ωB97M-V also in C-PCM and a vacuum, 16 runs (29 atoms): 740 to 1,137 s each on 8 vCPUs (AMD EPYC, Intel Xeon).", "def2-TZVPD single points in PySCF, in four functionals in SMD water, and in ωB97M-V also in C-PCM and a vacuum, 5 runs (2 to 19 atoms): 11 to 360 s each on 4 vCPUs (AMD EPYC, Intel Xeon)."]}